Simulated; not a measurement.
{"formula": "Y2Ru2O7", "space_group": "Fd-3m", "property": "shifts of the vibrations at Γ with pressure", "method": {"name": "harmonic modes at Γ, from force constants by displacements in r²SCAN, in cells with 1% less and more volume, with the shape and atoms relaxed, in the same magnetic order", "program": "The DFT code, with our own scripts for the modes and their slopes", "known_error": "We haven't tested a magnet's slopes against measurement, but in 14 insulators without moments, half of 62 measured slopes, all under 10 cm⁻¹ per GPa, were met within 0.4."}, "notes": ["A Grüneisen parameter is −d ln ν/d ln V, and a slope is that times the frequency over the bulk modulus, both at zero pressure and 0 K.", "In our tests, two codes' Grüneisen parameters differed by up to 0.15 for lines above 170 cm⁻¹, and mostly by up to 0.4 for those from 90 to 150, and none under 90 was compared. For a line near 90 cm⁻¹ that pressure softens fast, they were −5.9 and −4.4.", "Polar modes are taken at their transverse frequencies.", "The magnetic order lowers the symmetry, and so splits some lines. Their means are given.", "The remaining notes are on the crystal's structure and ground state.", "r²SCAN can choose the wrong magnetic order, or give one to a crystal that really has none."], "caution": "The crystal's structure or ground state is in some doubt; see the notes after the results.", "values": {"highest_mode_slope_cm-1_per_GPa": 5.0, "highest_mode_gruneisen_parameter": 1.5, "least_gruneisen_parameter_of_modes_from_50_cm-1": 0.46, "modes": [{"frequency_cm-1": 86, "symmetry": "T2u", "allowed_in": "neither Raman nor infrared", "gruneisen_parameter": 4.5, "slope_cm-1_per_GPa": 1.9, "kinetic_energy_and_motion": "Y 98%"}, {"frequency_cm-1": 116, "symmetry": "Eu", "allowed_in": "neither Raman nor infrared", "gruneisen_parameter": 1.6, "slope_cm-1_per_GPa": 0.9, "kinetic_energy_and_motion": "Y 73%, Ru 23%"}, {"frequency_cm-1": 131, "symmetry": "T1u", "allowed_in": "infrared", "gruneisen_parameter": 3.1, "slope_cm-1_per_GPa": 1.9, "kinetic_energy_and_motion": "Y 52%, Ru 39%"}, {"frequency_cm-1": 185, "symmetry": "T1u", "allowed_in": "infrared", "gruneisen_parameter": 0.83, "slope_cm-1_per_GPa": 0.7, "kinetic_energy_and_motion": "Y 83%"}, {"frequency_cm-1": 186, "symmetry": "T2u", "allowed_in": "neither Raman nor infrared", "gruneisen_parameter": 1.21, "slope_cm-1_per_GPa": 1.1, "kinetic_energy_and_motion": "Ru 89%"}, {"frequency_cm-1": 238, "symmetry": "Eu", "allowed_in": "neither Raman nor infrared", "gruneisen_parameter": 1.59, "slope_cm-1_per_GPa": 1.8, "kinetic_energy_and_motion": "Ru 47%, O 27%, Y 25%"}, {"frequency_cm-1": 248, "symmetry": "T1u", "allowed_in": "infrared", "gruneisen_parameter": 1.81, "slope_cm-1_per_GPa": 2.1, "kinetic_energy_and_motion": "Ru 50%, O 39%"}, {"frequency_cm-1": 252, "symmetry": "T1g", "allowed_in": "neither Raman nor infrared", "gruneisen_parameter": 1.88, "slope_cm-1_per_GPa": 2.3, "kinetic_energy_and_motion": "O 100%"}, {"frequency_cm-1": 263, "symmetry": "A2u", "allowed_in": "neither Raman nor infrared", "gruneisen_parameter": 2.4, "slope_cm-1_per_GPa": 3.0, "kinetic_energy_and_motion": "Ru 76%"}, {"frequency_cm-1": 318, "symmetry": "T1u", "allowed_in": "infrared", "gruneisen_parameter": 0.69, "slope_cm-1_per_GPa": 1.1, "kinetic_energy_and_motion": "O 72%, Ru 25%"}, {"frequency_cm-1": 324, "symmetry": "T2u", "allowed_in": "neither Raman nor infrared", "gruneisen_parameter": 1.48, "slope_cm-1_per_GPa": 2.3, "kinetic_energy_and_motion": "O 94%"}, {"frequency_cm-1": 332, "symmetry": "T2g", "allowed_in": "Raman", "gruneisen_parameter": 1.62, "slope_cm-1_per_GPa": 2.6, "kinetic_energy_and_motion": "O 100%"}, {"frequency_cm-1": 347, "symmetry": "A2u", "allowed_in": "neither Raman nor infrared", "gruneisen_parameter": 0.94, "slope_cm-1_per_GPa": 1.6, "kinetic_energy_and_motion": "Y 77%, Ru 18%"}, {"frequency_cm-1": 366, "symmetry": "Eg", "allowed_in": "Raman", "gruneisen_parameter": 1.72, "slope_cm-1_per_GPa": 3.0, "kinetic_energy_and_motion": "O 100%"}, {"frequency_cm-1": 412, "symmetry": "T1u", "allowed_in": "infrared", "gruneisen_parameter": 1.76, "slope_cm-1_per_GPa": 3.5, "kinetic_energy_and_motion": "O 76%"}, {"frequency_cm-1": 414, "symmetry": "T2g", "allowed_in": "Raman", "gruneisen_parameter": 1.45, "slope_cm-1_per_GPa": 2.9, "kinetic_energy_and_motion": "O 100%"}, {"frequency_cm-1": 447, "symmetry": "A2u", "allowed_in": "neither Raman nor infrared", "gruneisen_parameter": 0.46, "slope_cm-1_per_GPa": 1.0, "kinetic_energy_and_motion": "O 82%"}, {"frequency_cm-1": 484, "symmetry": "T1u", "allowed_in": "infrared", "gruneisen_parameter": 1.37, "slope_cm-1_per_GPa": 3.2, "kinetic_energy_and_motion": "O 84%"}, {"frequency_cm-1": 485, "symmetry": "Eu", "allowed_in": "neither Raman nor infrared", "gruneisen_parameter": 1.07, "slope_cm-1_per_GPa": 2.5, "kinetic_energy_and_motion": "O 69%, Ru 29%; stretches Ru–O"}, {"frequency_cm-1": 513, "symmetry": "A1g", "allowed_in": "Raman", "gruneisen_parameter": 1.09, "slope_cm-1_per_GPa": 2.7, "kinetic_energy_and_motion": "O 100%"}, {"frequency_cm-1": 561, "symmetry": "T1u", "allowed_in": "infrared", "gruneisen_parameter": 1.81, "slope_cm-1_per_GPa": 4.9, "kinetic_energy_and_motion": "O 90%; stretches Ru–O"}, {"frequency_cm-1": 562, "symmetry": "T2g", "allowed_in": "Raman", "gruneisen_parameter": 1.25, "slope_cm-1_per_GPa": 3.4, "kinetic_energy_and_motion": "O 100%"}, {"frequency_cm-1": 566, "symmetry": "T1g", "allowed_in": "neither Raman nor infrared", "gruneisen_parameter": 1.96, "slope_cm-1_per_GPa": 5.3, "kinetic_energy_and_motion": "O 100%; stretches Ru–O"}, {"frequency_cm-1": 624, "symmetry": "T2u", "allowed_in": "neither Raman nor infrared", "gruneisen_parameter": 1.79, "slope_cm-1_per_GPa": 5.4, "kinetic_energy_and_motion": "O 96%; stretches Ru–O"}, {"frequency_cm-1": 698, "symmetry": "T2g", "allowed_in": "Raman", "gruneisen_parameter": 1.5, "slope_cm-1_per_GPa": 5.0, "kinetic_energy_and_motion": "O 100%; stretches Ru–O"}], "bulk_modulus_GPa": 208}, "structure": {"origin_choice": 2, "cell": {"a": 10.148}, "sites": [["Y", "16c", 0, 0, 0], ["Ru", "16d", 0.5, 0.5, 0.5], ["O", "8a", 0.125, 0.125, 0.125], ["O", "48f", 0.4138, 0.125, 0.125]], "relaxed_in": "r²SCAN", "starting_structure": "a calculated one from the Materials Project"}, "ground_state": {"method": "r²SCAN", "program": "dft", "energy_above_hull_meV_per_atom": 0, "magnetic_order": "antiferromagnetic", "kind_of_order_is_decided_in_this_method": false}, "notes_on_the_results": {"notes": ["A separate calculation of its harmonic spectrum, by frozen waves, found no imaginary mode at its own wavevectors.", "The remaining notes are on the crystal's structure and ground state.", "The magnetic order is undecided, since the states that were compared may fill their orbitals differently.", "In its magnetic order, a distortion shifts atoms by up to 0.01 Å, which is averaged out in the structure that is given.", "Without a U, the gap in r²SCAN of a compound with moments on an open d shell can be several times too narrow.", "The ground state leaves out spin–orbit coupling, which is strong on Ru, and can change or remove the moments, and with them the order and any gap."]}, "run_times": {"this_property": ["r²SCAN relaxation in a fixed cell, 5 runs (44 atoms, 72 k-points, spin-polarised): from 34 s (1 step) to 91 s (5 steps) on 16 vCPUs (AMD EPYC), summing to 5.0 min.", "r²SCAN finite-difference Γ-point phonons with their ground state, 3 runs (44 atoms, 72 k-points, spin-polarised): 74 to 83 min each on 16 vCPUs, summing to 3.9 h.", "Together these used 63 vCPU-hours."]}}